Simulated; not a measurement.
{"formula": "ZrNbIn2", "space_group": "P4/mmm", "property": "optical response and colour of a metal", "method": {"name": "r²SCAN", "program": "dft", "known_error": "In our tests on 21 metals, its reflectance near 633 nm missed the measured one by 4 percentage points in the median, but by 19 to 28 in copper, TiN and AuAl₂, and in an earlier test by 38 in VN."}, "notes": ["The spectrum is that of independent particles, without local fields or spin–orbit coupling. The free electrons' damping isn't calculated, but taken as 0.1 eV. The transitions between bands are smeared by 0.1 eV, and their lifetimes, which would smooth peaks and dips, are left out.", "A reflectance is a flat surface's at normal incidence, and the colour is that of its mirror reflection in daylight. They and ε are means over polarisations. The film is free-standing and has that mean ε, and the sunlight is AM1.5G. The sphere is far smaller than the wavelength, and a value for a range is a mean over photon energy. The dip is the lowest clear local minimum from 390 to 750 nm, and its place is only rough.", "The lowest plasmon is taken as the first energy at which ε₁ rises through zero with an ε₂ under 2, or under 5 if that zero is sharp. The strongest peak of energy loss can lie far higher. Over 8 eV ε₁ often grazes zero, so the plasmon can be many eV wide, and another zero could have counted. Its energy hasn't been tested against measurement."], "values": {"unscreened_plasma_energy_of_free_electrons_eV": 4.63, "least_unscreened_plasma_energy_over_polarisations_eV": 4.31, "polarisation_of_plasmon_and_onset": "across c", "lowest_plasmon_eV": 14.48, "interband_onset_eV": null, "reflectance_percent": {"450 nm": 44, "550 nm": 45, "633 nm": 49, "650 nm": 49}, "permittivity_at_633_nm": {"ε1": 1.5, "ε2": 16}, "dip_in_reflectance": {"wavelength_nm": 520, "reflectance_percent": 42}, "interband_ε2": {"0.5 eV": 52, "0.75 eV": 51, "1 eV": 28, "1.25 eV": 21, "1.5 eV": 17, "2 eV": 16, "3 eV": 14, "5 eV": 12}, "colour_CIELAB": {"L*": 73, "a*": 3, "b*": 2, "C*": 4}, "sunlight_absorbed_by_an_opaque_piece_percent": 45, "daylight_through_a_10_nm_film_percent": 31, "width_of_hyperbolic_range_eV": 0.0, "absorption_of_a_small_sphere_in_water_um2_per_um3": {"400 to 700 nm": 14, "700 to 1350 nm": 6.9}, "mean_interband_ε2_from_800_to_2500_nm": 33}, "structure": {"cell": {"a": 4.276, "c": 4.508}, "sites": [["Zr", "1a", 0, 0, 0], ["Nb", "1c", 0.5, 0.5, 0], ["In", "2e", 0, 0.5, 0.5]], "relaxed_in": "r²SCAN", "starting_structure": "a calculated one from the Alexandria database"}, "ground_state": {"method": "r²SCAN", "program": "dft", "energy_above_hull_meV_per_atom": 66, "magnetic_order": "none"}, "notes_on_the_results": {"notes": ["The free electrons' plasma energy is 4.63 eV (4.8 across c and 4.3 along c). The plasmon is given for light polarised across c, where the crystal conducts best. That polarisation's ε₁ first rises through zero at 1.83 eV, but with an ε₂ of 18 that is too damped to count as a plasmon. The lowest zero that is sharp, or has little loss, is the plasmon at 14.48 eV.", "Up to 8 eV, the mean ε₂ of the transitions between bands has local peaks of 56 at 0.6 eV, 17 at 3.3 eV and 15 at 4.6 eV. For light polarised across c, the ε₂ of the transitions between bands is already over 1 at 0.3 eV, the lowest energy that is looked at, so no onset is given. A clear window, in which it stays under 1 just above the plasmon, is looked for only where the plasmon lies under 5 eV.", "At 633 nm, depending on the polarisation, it reflects 50% across c and 46% along c, a contrast of 5 points by the unrounded values.", "The absorption of a small sphere of it in water has no strong, clear peak between 0.5 and 5 eV, but rises to 41 μm² per μm³ by 5 eV. The sphere's plasmon needs ε₁ near −3.5 and a small ε₂.", "From 4.85 eV to 5.37 eV, ε₁ is negative for one polarisation and positive for another, and that is the widest of several such stretches. But to count as hyperbolic it has to be larger in size than ε₂ in both, and no such range is 0.05 eV wide. Within that stretch it comes nearest at 5.20 eV, where ε is −3.4 + 13i across c and 3.0 + 11i along c."]}, "run_times": {"this_property": ["r²SCAN single point with independent-particle optics (4 atoms, 686 k-points, 62 bands, k·p interpolation between the k-points): 45 s on 4 vCPUs (Intel Xeon)."]}}